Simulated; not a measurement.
{"material": "amorphous Ca₀.₆Ta₀.₄O₁.₆ on GaN", "family": "amorphous insulators on GaN and silicon carbide", "design": {"channel": "GaN", "host": "Ca", "guest": "Ta", "share": 0.4, "nitrogen": 0}, "what": "one periodic stack of amorphous Ca₀.₆Ta₀.₄O₁.₆ and GaN(0001), with two interfaces", "formula": "Ca24Ga120Ta16H18N120O73", "method": "Quenched from the melt with the learned potential PET-MAD, and partly relaxed in r²SCAN with the channel's inner planes held. The barriers use this stack's line-up, HSE06 edges for the channel, and dielectric-dependent PBE0 edges for the vibrating glass. The channel is two mirrored halves, whose backs are capped with hydrogen and face each other across a gap.", "check_against_measurements": {"summary": "Barriers for holes were compared with 18 photoemission values from three groups, mostly of simple oxides on GaN. A change of insulator within one group's values was 0.63 eV off, against 1.03 eV for predicting no change, but among the metal oxides alone it was hardly better than predicting no change. Barriers for electrons failed the same check (1.6 eV off, no better than no change), and oxynitrides, the interface's own dipole and the other properties are unchecked.", "properties": {"barrier for holes": {"bar": "missed, with an error in a change of 0.63 eV, where 0.5 was allowed and predicting no change gives 1.03", "least_change_taken_as_resolved": "0.65 eV"}}, "failed": {"barrier for electrons": "an error in a change of 1.63 eV, against a bar of 0.50 and 1.60 for predicting no change"}}, "known_limit": "Against 12 measured cases on GaN and SiC, ten of this method's conduction edges were within about 0.8 eV, as often high as low. MgO's was about 3 eV too low, and that of an oxide of Al and Ti 1.5 eV too high. So a change in the barrier for electrons between insulators was no better than predicting none.", "caveats": ["By our own rule, a cell is partly crystallised if its cations' strongest Bragg peak is over half a perfect crystal's. Glassy ones have 0.15 to 0.4 of it, and some lie between.", "The hybrid's gaps of these glasses can miss those of real films by about 2 eV either way. Silica's is 9.9 eV against a measured 8.9 (Afanas'ev and Stesmans, 2000), and MgO's barriers on GaN are 2.3 eV for holes and 0.1 for electrons, against a measured 1.2 and 2.8 (Supardan and colleagues, 2019)."], "quench_ps": 13.8, "partly_crystallised": false, "strongest_bragg_peak_of_the_cations": 0.214, "barriers_ev": {"electrons": 2.021, "holes": 1.263}, "r2scan_gap_at_one_k_point_ev": 2.313, "largest_force_left_ev_angstrom": 0.093, "structure_from_learned_potential": {"lattice_angstrom": [[9.567, 5.524, 0.0], [-9.567, 5.524, 0.0], [0.0, 0.0, 48.593]], "sites_fractional": [["Ga", 0.9931, 0.5161, 0.5768], ["Ga", 0.1644, 0.8375, 0.5803], ["Ga", 0.9981, 0.0016, 0.5779], ["Ga", 0.1652, 0.3337, 0.5706], ["Ga", 0.3383, 0.6656, 0.5795], ["Ga", 0.3391, 0.1713, 0.5767], ["Ga", 0.5054, 0.4994, 0.5784], ["Ga", 0.6741, 0.8351, 0.5782], ["Ga", 0.4902, 0.9867, 0.5772], ["Ga", 0.663, 0.3285, 0.5783], ["Ga", 0.8437, 0.6576, 0.5764], ["Ga", 0.8291, 0.1634, 0.5789], ["N", 0.1722, 0.6721, 0.5659], ["N", 0.3294, 0.9994, 0.5641], ["N", 0.167, 0.1672, 0.5638], ["N", 0.3359, 0.4998, 0.5648], ["N", 0.5032, 0.8256, 0.5641], ["N", 0.5027, 0.3355, 0.5632], ["N", 0.6753, 0.6668, 0.5656], ["N", 0.8353, 0.0032, 0.5635], ["N", 0.6603, 0.1588, 0.5653], ["N", 0.8222, 0.4861, 0.5607], ["N", 0.0012, 0.8363, 0.5648], ["N", 0.9979, 0.3404, 0.5669], ["Ga", 0.1684, 0.6685, 0.5249], ["Ga", 0.3326, 0.9994, 0.5243], ["Ga", 0.1668, 0.1647, 0.5233], ["Ga", 0.3361, 0.5024, 0.5237], ["Ga", 0.5009, 0.8325, 0.5242], ["Ga", 0.5013, 0.334, 0.5239], ["Ga", 0.6683, 0.667, 0.5248], ["Ga", 0.8333, 0.0001, 0.524], ["Ga", 0.6654, 0.166, 0.5248], ["Ga", 0.8311, 0.498, 0.5223], ["Ga", 0.0008, 0.8339, 0.5244], ["Ga", 0.9971, 0.334, 0.5241], ["N", 0.0, 0.5, 0.5108], ["N", 0.1667, 0.8333, 0.5108], ["N", 0.0, 0.0, 0.5108], ["N", 0.1667, 0.3333, 0.5108], ["N", 0.3333, 0.6667, 0.5108], ["N", 0.3333, 0.1667, 0.5108], ["N", 0.5, 0.5, 0.5108], ["N", 0.6667, 0.8333, 0.5108], ["N", 0.5, 0.0, 0.5108], ["N", 0.6667, 0.3333, 0.5108], ["N", 0.8333, 0.6667, 0.5108], ["N", 0.8333, 0.1667, 0.5108], ["Ga", 0.0, 0.5, 0.4705], ["Ga", 0.1667, 0.8333, 0.4705], ["Ga", 0.0, 0.0, 0.4705], ["Ga", 0.1667, 0.3333, 0.4705], ["Ga", 0.3333, 0.6667, 0.4705], ["Ga", 0.3333, 0.1667, 0.4705], ["Ga", 0.5, 0.5, 0.4705], ["Ga", 0.6667, 0.8333, 0.4705], ["Ga", 0.5, 0.0, 0.4705], ["Ga", 0.6667, 0.3333, 0.4705], ["Ga", 0.8333, 0.6667, 0.4705], ["Ga", 0.8333, 0.1667, 0.4705], ["N", 0.1667, 0.6667, 0.4573], ["N", 0.3333, 1.0, 0.4573], ["N", 0.1667, 0.1667, 0.4573], ["N", 0.3333, 0.5, 0.4573], ["N", 0.5, 0.8333, 0.4573], ["N", 0.5, 0.3333, 0.4573], ["N", 0.6667, 0.6667, 0.4573], ["N", 0.8333, 1.0, 0.4573], ["N", 0.6667, 0.1667, 0.4573], ["N", 0.8333, 0.5, 0.4573], ["N", 0.0, 0.8333, 0.4573], ["N", 1.0, 0.3333, 0.4573], ["Ga", 0.1667, 0.6667, 0.4171], ["Ga", 0.3333, 1.0, 0.4171], ["Ga", 0.1667, 0.1667, 0.4171], ["Ga", 0.3333, 0.5, 0.4171], ["Ga", 0.5, 0.8333, 0.4171], ["Ga", 0.5, 0.3333, 0.4171], ["Ga", 0.6667, 0.6667, 0.4171], ["Ga", 0.8333, 1.0, 0.4171], ["Ga", 0.6667, 0.1667, 0.4171], ["Ga", 0.8333, 0.5, 0.4171], ["Ga", 0.0, 0.8333, 0.4171], ["Ga", 1.0, 0.3333, 0.4171], ["N", 0.0, 0.5, 0.4039], ["N", 0.1667, 0.8333, 0.4039], ["N", 0.0, 0.0, 0.4039], ["N", 0.1667, 0.3333, 0.4039], ["N", 0.3333, 0.6667, 0.4039], ["N", 0.3333, 0.1667, 0.4039], ["N", 0.5, 0.5, 0.4039], ["N", 0.6667, 0.8333, 0.4039], ["N", 0.5, 0.0, 0.4039], ["N", 0.6667, 0.3333, 0.4039], ["N", 0.8333, 0.6667, 0.4039], ["N", 0.8333, 0.1667, 0.4039], ["Ga", 0.0, 0.5, 0.3636], ["Ga", 0.1667, 0.8333, 0.3636], ["Ga", 0.0, 0.0, 0.3636], ["Ga", 0.1667, 0.3333, 0.3636], ["Ga", 0.3333, 0.6667, 0.3636], ["Ga", 0.3333, 0.1667, 0.3636], ["Ga", 0.5, 0.5, 0.3636], ["Ga", 0.6667, 0.8333, 0.3636], ["Ga", 0.5, 0.0, 0.3636], ["Ga", 0.6667, 0.3333, 0.3636], ["Ga", 0.8333, 0.6667, 0.3636], ["Ga", 0.8333, 0.1667, 0.3636], ["N", 0.1667, 0.6667, 0.3504], ["N", 0.3333, 1.0, 0.3504], ["N", 0.1667, 0.1667, 0.3504], ["N", 0.3333, 0.5, 0.3504], ["N", 0.5, 0.8333, 0.3504], ["N", 0.5, 0.3333, 0.3504], ["N", 0.6667, 0.6667, 0.3504], ["N", 0.8333, 1.0, 0.3504], ["N", 0.6667, 0.1667, 0.3504], ["N", 0.8333, 0.5, 0.3504], ["N", 0.0, 0.8333, 0.3504], ["N", 1.0, 0.3333, 0.3504], ["H", 0.3333, 1.0, 0.3294], ["H", 0.1667, 0.1667, 0.3294], ["H", 0.3333, 0.5, 0.3294], ["H", 0.5, 0.8333, 0.3294], ["H", 0.6667, 0.6667, 0.3294], ["H", 0.6667, 0.1667, 0.3294], ["H", 0.8333, 0.5, 0.3294], ["H", 0.0, 0.8333, 0.3294], ["H", 1.0, 0.3333, 0.3294], ["Ga", 0.0008, 0.5024, 0.9992], ["Ga", 0.1626, 0.8316, 0.0003], ["Ga", 0.9973, 0.0006, 0.0017], ["Ga", 0.1669, 0.3334, 0.9991], ["Ga", 0.3328, 0.666, 0.0012], ["Ga", 0.334, 0.1667, 0.0001], ["Ga", 0.4979, 0.4973, 0.9981], ["Ga", 0.6636, 0.8355, 0.0002], ["Ga", 0.4936, 0.9933, 0.0026], ["Ga", 0.6641, 0.3304, 0.0004], ["Ga", 0.8292, 0.6627, 0.0021], ["Ga", 0.8301, 0.1662, 0.9987], ["N", 0.165, 0.6671, 0.0134], ["N", 0.3283, 0.9981, 0.0137], ["N", 0.1657, 0.1673, 0.0126], ["N", 0.3331, 0.4964, 0.013], ["N", 0.4965, 0.8293, 0.0151], ["N", 0.4995, 0.3346, 0.0134], ["N", 0.6619, 0.6652, 0.0124], ["N", 0.8321, 0.0021, 0.0133], ["N", 0.6635, 0.1638, 0.0134], ["N", 0.8329, 0.4968, 0.0132], ["N", 0.9966, 0.8329, 0.014], ["N", 0.9986, 0.3327, 0.0118], ["Ga", 0.1665, 0.6668, 0.0534], ["Ga", 0.3324, 0.9998, 0.0537], ["Ga", 0.167, 0.1674, 0.0532], ["Ga", 0.3338, 0.4992, 0.0531], ["Ga", 0.4996, 0.8324, 0.0543], ["Ga", 0.5001, 0.3341, 0.0533], ["Ga", 0.6651, 0.6662, 0.053], ["Ga", 0.8329, 0.0005, 0.0534], ["Ga", 0.6668, 0.1666, 0.0534], ["Ga", 0.8337, 0.4992, 0.0535], ["Ga", 0.0001, 0.8335, 0.0538], ["Ga", 0.9999, 0.3331, 0.0527], ["N", 0.0, 0.5, 0.0666], ["N", 0.1667, 0.8333, 0.0666], ["N", 0.0, 0.0, 0.0666], ["N", 0.1667, 0.3333, 0.0666], ["N", 0.3333, 0.6667, 0.0666], ["N", 0.3333, 0.1667, 0.0666], ["N", 0.5, 0.5, 0.0666], ["N", 0.6667, 0.8333, 0.0666], ["N", 0.5, 0.0, 0.0666], ["N", 0.6667, 0.3333, 0.0666], ["N", 0.8333, 0.6667, 0.0666], ["N", 0.8333, 0.1667, 0.0666], ["Ga", 0.0, 0.5, 0.1069], ["Ga", 0.1667, 0.8333, 0.1069], ["Ga", 0.0, 0.0, 0.1069], ["Ga", 0.1667, 0.3333, 0.1069], ["Ga", 0.3333, 0.6667, 0.1069], ["Ga", 0.3333, 0.1667, 0.1069], ["Ga", 0.5, 0.5, 0.1069], ["Ga", 0.6667, 0.8333, 0.1069], ["Ga", 0.5, 0.0, 0.1069], ["Ga", 0.6667, 0.3333, 0.1069], ["Ga", 0.8333, 0.6667, 0.1069], ["Ga", 0.8333, 0.1667, 0.1069], ["N", 0.1667, 0.6667, 0.1201], ["N", 0.3333, 1.0, 0.1201], ["N", 0.1667, 0.1667, 0.1201], ["N", 0.3333, 0.5, 0.1201], ["N", 0.5, 0.8333, 0.1201], ["N", 0.5, 0.3333, 0.1201], ["N", 0.6667, 0.6667, 0.1201], ["N", 0.8333, 1.0, 0.1201], ["N", 0.6667, 0.1667, 0.1201], ["N", 0.8333, 0.5, 0.1201], ["N", 0.0, 0.8333, 0.1201], ["N", 1.0, 0.3333, 0.1201], ["Ga", 0.1667, 0.6667, 0.1603], ["Ga", 0.3333, 1.0, 0.1603], ["Ga", 0.1667, 0.1667, 0.1603], ["Ga", 0.3333, 0.5, 0.1603], ["Ga", 0.5, 0.8333, 0.1603], ["Ga", 0.5, 0.3333, 0.1603], ["Ga", 0.6667, 0.6667, 0.1603], ["Ga", 0.8333, 1.0, 0.1603], ["Ga", 0.6667, 0.1667, 0.1603], ["Ga", 0.8333, 0.5, 0.1603], ["Ga", 0.0, 0.8333, 0.1603], ["Ga", 1.0, 0.3333, 0.1603], ["N", 0.0, 0.5, 0.1735], ["N", 0.1667, 0.8333, 0.1735], ["N", 0.0, 0.0, 0.1735], ["N", 0.1667, 0.3333, 0.1735], ["N", 0.3333, 0.6667, 0.1735], ["N", 0.3333, 0.1667, 0.1735], ["N", 0.5, 0.5, 0.1735], ["N", 0.6667, 0.8333, 0.1735], ["N", 0.5, 0.0, 0.1735], ["N", 0.6667, 0.3333, 0.1735], ["N", 0.8333, 0.6667, 0.1735], ["N", 0.8333, 0.1667, 0.1735], ["Ga", 0.0, 0.5, 0.2138], ["Ga", 0.1667, 0.8333, 0.2138], ["Ga", 0.0, 0.0, 0.2138], ["Ga", 0.1667, 0.3333, 0.2138], ["Ga", 0.3333, 0.6667, 0.2138], ["Ga", 0.3333, 0.1667, 0.2138], ["Ga", 0.5, 0.5, 0.2138], ["Ga", 0.6667, 0.8333, 0.2138], ["Ga", 0.5, 0.0, 0.2138], ["Ga", 0.6667, 0.3333, 0.2138], ["Ga", 0.8333, 0.6667, 0.2138], ["Ga", 0.8333, 0.1667, 0.2138], ["N", 0.1667, 0.6667, 0.227], ["N", 0.3333, 1.0, 0.227], ["N", 0.1667, 0.1667, 0.227], ["N", 0.3333, 0.5, 0.227], ["N", 0.5, 0.8333, 0.227], ["N", 0.5, 0.3333, 0.227], ["N", 0.6667, 0.6667, 0.227], ["N", 0.8333, 1.0, 0.227], ["N", 0.6667, 0.1667, 0.227], ["N", 0.8333, 0.5, 0.227], ["N", 0.0, 0.8333, 0.227], ["N", 1.0, 0.3333, 0.227], ["H", 0.3333, 1.0, 0.248], ["H", 0.1667, 0.1667, 0.248], ["H", 0.3333, 0.5, 0.248], ["H", 0.5, 0.8333, 0.248], ["H", 0.6667, 0.6667, 0.248], ["H", 0.6667, 0.1667, 0.248], ["H", 0.8333, 0.5, 0.248], ["H", 0.0, 0.8333, 0.248], ["H", 1.0, 0.3333, 0.248], ["Ca", 0.6344, 0.1398, 0.8155], ["O", 0.95, 0.0793, 0.7188], ["O", 0.1274, 0.4661, 0.7873], ["O", 0.3617, 0.2033, 0.6133], ["O", 0.125, 0.9305, 0.9143], ["Ca", 0.4077, 0.1719, 0.7022], ["Ca", 0.2434, 0.455, 0.8224], ["O", 0.6568, 0.3343, 0.9626], ["O", 0.0105, 0.1765, 0.659], ["O", 0.3232, 0.6878, 0.8393], ["O", 0.3481, 0.1776, 0.9627], ["O", 0.9755, 0.8036, 0.7485], ["Ta", 0.0226, 0.7966, 0.8849], ["O", 0.6267, 0.9072, 0.9135], ["O", 0.1292, 0.6138, 0.6524], ["Ta", 0.6398, 0.0207, 0.943], ["Ta", 0.4858, 0.0262, 0.7539], ["O", 0.5279, 0.4033, 0.7185], ["O", 0.6139, 0.7594, 0.8612], ["O", 0.8509, 0.3307, 0.8132], ["O", 0.587, 0.8801, 0.8084], ["O", 0.0042, 0.0253, 0.6151], ["Ta", 0.1658, 0.494, 0.9416], ["Ta", 0.5092, 0.5611, 0.7169], ["O", 0.7949, 0.7807, 0.7988], ["Ca", 0.8644, 0.5085, 0.6424], ["O", 0.47, 0.6252, 0.6835], ["O", 0.4816, 0.5043, 0.8179], ["O", 0.8428, 0.6709, 0.9643], ["O", 0.4017, 0.5618, 0.7462], ["O", 0.5731, 0.1259, 0.7192], ["Ca", 0.336, 0.0006, 0.9359], ["Ta", 0.9527, 0.4637, 0.7878], ["Ca", 0.5523, 0.9255, 0.698], ["O", 0.535, 0.2703, 0.8361], ["Ca", 0.2342, 0.8389, 0.8198], ["O", 0.1413, 0.8358, 0.9622], ["Ta", 0.4347, 0.3174, 0.8115], ["O", 0.9824, 0.1366, 0.9027], ["O", 0.6775, 0.7139, 0.7279], ["Ca", 0.5658, 0.2116, 0.8812], ["O", 0.3777, 0.8691, 0.6673], ["Ca", 0.6842, 0.3575, 0.7463], ["O", 0.1754, 0.8206, 0.865], ["O", 0.3886, 0.9936, 0.7905], ["Ca", 0.9696, 0.9988, 0.8253], ["O", 0.4752, 0.9616, 0.9652], ["O", 0.0479, 0.6613, 0.7995], ["Ca", 0.8983, 0.8572, 0.7097], ["Ca", 0.2353, 0.0645, 0.7731], ["Ca", 0.6971, 0.6456, 0.8371], ["O", 0.818, 0.1441, 0.6163], ["Ca", 0.1631, 0.5983, 0.8782], ["O", 0.0788, 0.9075, 0.8021], ["Ca", 0.1605, 0.1682, 0.93], ["O", 0.4985, 0.4844, 0.9581], ["O", 0.6467, 0.1707, 0.771], ["O", 0.8052, 0.1596, 0.9606], ["O", 0.8052, 0.5369, 0.7812], ["O", 0.3205, 0.6378, 0.9642], ["Ca", 0.1609, 0.4748, 0.7419], ["O", 0.8665, 0.7919, 0.9137], ["Ca", 0.5925, 0.7608, 0.7699], ["Ta", 0.9753, 0.8299, 0.9461], ["Ca", 0.2665, 0.4876, 0.6588], ["O", 0.6673, 0.3326, 0.6164], ["Ta", 0.842, 0.0041, 0.6401], ["O", 0.9951, 0.9916, 0.9625], ["Ta", 0.503, 0.3461, 0.6408], ["O", 0.0219, 0.5111, 0.9608], ["O", 0.9436, 0.615, 0.604], ["O", 0.7065, 0.0075, 0.6635], ["Ta", 0.5181, 0.34, 0.9394], ["O", 0.1812, 0.8626, 0.6192], ["O", 0.7092, 0.8523, 0.6156], ["O", 0.1699, 0.076, 0.6898], ["O", 0.4952, 0.1941, 0.6605], ["O", 0.6444, 0.4215, 0.9109], ["O", 0.239, 0.22, 0.8151], ["O", 0.1002, 0.3905, 0.858], ["O", 0.9747, 0.6216, 0.8974], ["Ta", 0.0844, 0.1837, 0.6937], ["O", 0.3308, 0.6501, 0.6179], ["Ta", 0.2801, 0.7789, 0.6364], ["O", 0.5045, 0.8706, 0.7447], ["Ca", 0.6084, 0.1076, 0.6373], ["O", 0.4482, 0.9321, 0.6129], ["O", 0.5707, 0.123, 0.9231], ["Ca", 0.51, 0.685, 0.9349], ["O", 0.1704, 0.3417, 0.9595], ["O", 0.037, 0.4013, 0.9121], ["O", 0.5147, 0.5033, 0.6157], ["O", 0.3481, 0.3334, 0.66], ["O", 0.8719, 0.0943, 0.8525], ["Ca", 0.7998, 0.9205, 0.8875], ["Ca", 0.8385, 0.412, 0.9252], ["O", 0.6672, 0.4996, 0.6585], ["Ta", 0.9483, 0.2475, 0.8775], ["O", 0.1872, 0.3738, 0.7038], ["Ca", 0.6336, 0.6792, 0.6477], ["O", 0.6504, 0.8589, 0.9637], ["O", 0.9101, 0.8204, 0.8578], ["O", 0.4606, 0.2843, 0.776], ["O", 0.2972, 0.5977, 0.9132], ["O", 0.3231, 0.0213, 0.7383], ["O", 0.8523, 0.8679, 0.6636], ["Ca", 0.1885, 0.0608, 0.6412], ["O", 0.5211, 0.9915, 0.8551], ["Ta", 0.931, 0.7395, 0.7834], ["Ta", 0.512, 0.8288, 0.8429], ["O", 0.797, 0.2735, 0.8843], ["O", 0.3796, 0.2223, 0.9127], ["O", 0.9298, 0.4238, 0.75]]}, "structure_after_r2scan": {"lattice_angstrom": [[9.567, 5.524, 0.0], [-9.567, 5.524, 0.0], [0.0, 0.0, 48.593]], "sites_fractional": [["Ga", 0.9921, 0.5152, 0.5769], ["Ga", 0.1643, 0.8378, 0.5798], ["Ga", 0.9973, 0.0007, 0.5779], ["Ga", 0.1647, 0.3326, 0.5714], ["Ga", 0.3374, 0.6643, 0.5787], ["Ga", 0.3376, 0.1717, 0.5764], ["Ga", 0.5055, 0.4988, 0.5781], ["Ga", 0.674, 0.834, 0.5782], ["Ga", 0.4901, 0.9865, 0.5773], ["Ga", 0.6619, 0.3265, 0.5781], ["Ga", 0.8422, 0.6562, 0.5766], ["Ga", 0.8276, 0.1616, 0.5793], ["N", 0.1711, 0.6715, 0.5657], ["N", 0.3299, 0.0, 0.5642], ["N", 0.1654, 0.1663, 0.5636], ["N", 0.3355, 0.4983, 0.5647], ["N", 0.5032, 0.8256, 0.5641], ["N", 0.5025, 0.3348, 0.5631], ["N", 0.6748, 0.6662, 0.5654], ["N", 0.8347, 0.0026, 0.5636], ["N", 0.6598, 0.1576, 0.5652], ["N", 0.8214, 0.4853, 0.5606], ["N", 0.0, 0.8347, 0.5647], ["N", 0.9972, 0.3394, 0.5672], ["Ga", 0.168, 0.6685, 0.5248], ["Ga", 0.3328, 0.9997, 0.5243], ["Ga", 0.1665, 0.1648, 0.5234], ["Ga", 0.3357, 0.5018, 0.5238], ["Ga", 0.5012, 0.8327, 0.5243], ["Ga", 0.5015, 0.334, 0.5239], ["Ga", 0.6684, 0.667, 0.5248], ["Ga", 0.8332, 0.0001, 0.5242], ["Ga", 0.6653, 0.1658, 0.5249], ["Ga", 0.8308, 0.4979, 0.5224], ["Ga", 0.0005, 0.8337, 0.5245], ["Ga", 0.997, 0.3339, 0.5244], ["N", 0.0, 0.5, 0.5108], ["N", 0.1667, 0.8333, 0.5108], ["N", 0.0, 0.0, 0.5108], ["N", 0.1667, 0.3333, 0.5108], ["N", 0.3333, 0.6667, 0.5108], ["N", 0.3333, 0.1667, 0.5108], ["N", 0.5, 0.5, 0.5108], ["N", 0.6667, 0.8333, 0.5108], ["N", 0.5, 0.0, 0.5108], ["N", 0.6667, 0.3333, 0.5108], ["N", 0.8333, 0.6667, 0.5108], ["N", 0.8333, 0.1667, 0.5108], ["Ga", 0.0, 0.5, 0.4705], ["Ga", 0.1667, 0.8333, 0.4705], ["Ga", 0.0, 0.0, 0.4705], ["Ga", 0.1667, 0.3333, 0.4705], ["Ga", 0.3333, 0.6667, 0.4705], ["Ga", 0.3333, 0.1667, 0.4705], ["Ga", 0.5, 0.5, 0.4705], ["Ga", 0.6667, 0.8333, 0.4705], ["Ga", 0.5, 0.0, 0.4705], ["Ga", 0.6667, 0.3333, 0.4705], ["Ga", 0.8333, 0.6667, 0.4705], ["Ga", 0.8333, 0.1667, 0.4705], ["N", 0.1667, 0.6667, 0.4573], ["N", 0.3333, 1.0, 0.4573], ["N", 0.1667, 0.1667, 0.4573], ["N", 0.3333, 0.5, 0.4573], ["N", 0.5, 0.8333, 0.4573], ["N", 0.5, 0.3333, 0.4573], ["N", 0.6667, 0.6667, 0.4573], ["N", 0.8333, 1.0, 0.4573], ["N", 0.6667, 0.1667, 0.4573], ["N", 0.8333, 0.5, 0.4573], ["N", 0.0, 0.8333, 0.4573], ["N", 1.0, 0.3333, 0.4573], ["Ga", 0.1667, 0.6667, 0.4171], ["Ga", 0.3333, 1.0, 0.4171], ["Ga", 0.1667, 0.1667, 0.4171], ["Ga", 0.3333, 0.5, 0.4171], ["Ga", 0.5, 0.8333, 0.4171], ["Ga", 0.5, 0.3333, 0.4171], ["Ga", 0.6667, 0.6667, 0.4171], ["Ga", 0.8333, 1.0, 0.4171], ["Ga", 0.6667, 0.1667, 0.4171], ["Ga", 0.8333, 0.5, 0.4171], ["Ga", 0.0, 0.8333, 0.4171], ["Ga", 1.0, 0.3333, 0.4171], ["N", 0.0, 0.5, 0.4039], ["N", 0.1667, 0.8333, 0.4039], ["N", 0.0, 0.0, 0.4039], ["N", 0.1667, 0.3333, 0.4039], ["N", 0.3333, 0.6667, 0.4039], ["N", 0.3333, 0.1667, 0.4039], ["N", 0.5, 0.5, 0.4039], ["N", 0.6667, 0.8333, 0.4039], ["N", 0.5, 0.0, 0.4039], ["N", 0.6667, 0.3333, 0.4039], ["N", 0.8333, 0.6667, 0.4039], ["N", 0.8333, 0.1667, 0.4039], ["Ga", 0.0, 0.5, 0.3636], ["Ga", 0.1667, 0.8333, 0.3636], ["Ga", 0.0, 0.0, 0.3636], ["Ga", 0.1667, 0.3333, 0.3636], ["Ga", 0.3333, 0.6667, 0.3636], ["Ga", 0.3333, 0.1667, 0.3636], ["Ga", 0.5, 0.5, 0.3636], ["Ga", 0.6667, 0.8333, 0.3636], ["Ga", 0.5, 0.0, 0.3636], ["Ga", 0.6667, 0.3333, 0.3636], ["Ga", 0.8333, 0.6667, 0.3636], ["Ga", 0.8333, 0.1667, 0.3636], ["N", 0.1667, 0.6667, 0.3504], ["N", 0.3333, 1.0, 0.3504], ["N", 0.1667, 0.1667, 0.3504], ["N", 0.3333, 0.5, 0.3504], ["N", 0.5, 0.8333, 0.3504], ["N", 0.5, 0.3333, 0.3504], ["N", 0.6667, 0.6667, 0.3504], ["N", 0.8333, 1.0, 0.3504], ["N", 0.6667, 0.1667, 0.3504], ["N", 0.8333, 0.5, 0.3504], ["N", 0.0, 0.8333, 0.3504], ["N", 1.0, 0.3333, 0.3504], ["H", 0.3333, 1.0, 0.3294], ["H", 0.1667, 0.1667, 0.3294], ["H", 0.3333, 0.5, 0.3294], ["H", 0.5, 0.8333, 0.3294], ["H", 0.6667, 0.6667, 0.3294], ["H", 0.6667, 0.1667, 0.3294], ["H", 0.8333, 0.5, 0.3294], ["H", 0.0, 0.8333, 0.3294], ["H", 1.0, 0.3333, 0.3294], ["Ga", 0.0041, 0.5049, 0.9992], ["Ga", 0.166, 0.8345, 0.9999], ["Ga", 0.9999, 0.0031, 0.0017], ["Ga", 0.1695, 0.3359, 0.9991], ["Ga", 0.3354, 0.6687, 0.0014], ["Ga", 0.3376, 0.1698, 0.9999], ["Ga", 0.5005, 0.5001, 0.9983], ["Ga", 0.6664, 0.8395, 0.0001], ["Ga", 0.4964, 0.996, 0.0022], ["Ga", 0.6671, 0.3331, 0.0006], ["Ga", 0.8323, 0.6656, 0.0017], ["Ga", 0.833, 0.1691, 0.9987], ["N", 0.1677, 0.67, 0.0134], ["N", 0.3313, 0.0007, 0.0135], ["N", 0.1689, 0.1699, 0.0124], ["N", 0.3354, 0.4988, 0.013], ["N", 0.4991, 0.8324, 0.015], ["N", 0.5026, 0.3375, 0.0135], ["N", 0.6649, 0.6685, 0.0122], ["N", 0.8353, 0.0052, 0.0133], ["N", 0.666, 0.166, 0.0133], ["N", 0.8361, 0.4999, 0.0131], ["N", 0.9997, 0.8354, 0.0139], ["N", 0.0015, 0.3352, 0.0119], ["Ga", 0.1667, 0.6673, 0.0534], ["Ga", 0.3327, 1.0, 0.0535], ["Ga", 0.1674, 0.1678, 0.0531], ["Ga", 0.334, 0.4994, 0.0531], ["Ga", 0.4999, 0.833, 0.0542], ["Ga", 0.5004, 0.3344, 0.0533], ["Ga", 0.6655, 0.6666, 0.0529], ["Ga", 0.8333, 0.0009, 0.0534], ["Ga", 0.667, 0.1667, 0.0534], ["Ga", 0.8341, 0.4997, 0.0534], ["Ga", 0.0004, 0.8337, 0.0537], ["Ga", 0.0001, 0.3334, 0.0527], ["N", 0.0, 0.5, 0.0666], ["N", 0.1667, 0.8333, 0.0666], ["N", 0.0, 0.0, 0.0666], ["N", 0.1667, 0.3333, 0.0666], ["N", 0.3333, 0.6667, 0.0666], ["N", 0.3333, 0.1667, 0.0666], ["N", 0.5, 0.5, 0.0666], ["N", 0.6667, 0.8333, 0.0666], ["N", 0.5, 0.0, 0.0666], ["N", 0.6667, 0.3333, 0.0666], ["N", 0.8333, 0.6667, 0.0666], ["N", 0.8333, 0.1667, 0.0666], ["Ga", 0.0, 0.5, 0.1069], ["Ga", 0.1667, 0.8333, 0.1069], ["Ga", 0.0, 0.0, 0.1069], ["Ga", 0.1667, 0.3333, 0.1069], ["Ga", 0.3333, 0.6667, 0.1069], ["Ga", 0.3333, 0.1667, 0.1069], ["Ga", 0.5, 0.5, 0.1069], ["Ga", 0.6667, 0.8333, 0.1069], ["Ga", 0.5, 0.0, 0.1069], ["Ga", 0.6667, 0.3333, 0.1069], ["Ga", 0.8333, 0.6667, 0.1069], ["Ga", 0.8333, 0.1667, 0.1069], ["N", 0.1667, 0.6667, 0.1201], ["N", 0.3333, 1.0, 0.1201], ["N", 0.1667, 0.1667, 0.1201], ["N", 0.3333, 0.5, 0.1201], ["N", 0.5, 0.8333, 0.1201], ["N", 0.5, 0.3333, 0.1201], ["N", 0.6667, 0.6667, 0.1201], ["N", 0.8333, 1.0, 0.1201], ["N", 0.6667, 0.1667, 0.1201], ["N", 0.8333, 0.5, 0.1201], ["N", 0.0, 0.8333, 0.1201], ["N", 1.0, 0.3333, 0.1201], ["Ga", 0.1667, 0.6667, 0.1603], ["Ga", 0.3333, 1.0, 0.1603], ["Ga", 0.1667, 0.1667, 0.1603], ["Ga", 0.3333, 0.5, 0.1603], ["Ga", 0.5, 0.8333, 0.1603], ["Ga", 0.5, 0.3333, 0.1603], ["Ga", 0.6667, 0.6667, 0.1603], ["Ga", 0.8333, 1.0, 0.1603], ["Ga", 0.6667, 0.1667, 0.1603], ["Ga", 0.8333, 0.5, 0.1603], ["Ga", 0.0, 0.8333, 0.1603], ["Ga", 1.0, 0.3333, 0.1603], ["N", 0.0, 0.5, 0.1735], ["N", 0.1667, 0.8333, 0.1735], ["N", 0.0, 0.0, 0.1735], ["N", 0.1667, 0.3333, 0.1735], ["N", 0.3333, 0.6667, 0.1735], ["N", 0.3333, 0.1667, 0.1735], ["N", 0.5, 0.5, 0.1735], ["N", 0.6667, 0.8333, 0.1735], ["N", 0.5, 0.0, 0.1735], ["N", 0.6667, 0.3333, 0.1735], ["N", 0.8333, 0.6667, 0.1735], ["N", 0.8333, 0.1667, 0.1735], ["Ga", 0.0, 0.5, 0.2138], ["Ga", 0.1667, 0.8333, 0.2138], ["Ga", 0.0, 0.0, 0.2138], ["Ga", 0.1667, 0.3333, 0.2138], ["Ga", 0.3333, 0.6667, 0.2138], ["Ga", 0.3333, 0.1667, 0.2138], ["Ga", 0.5, 0.5, 0.2138], ["Ga", 0.6667, 0.8333, 0.2138], ["Ga", 0.5, 0.0, 0.2138], ["Ga", 0.6667, 0.3333, 0.2138], ["Ga", 0.8333, 0.6667, 0.2138], ["Ga", 0.8333, 0.1667, 0.2138], ["N", 0.1667, 0.6667, 0.227], ["N", 0.3333, 1.0, 0.227], ["N", 0.1667, 0.1667, 0.227], ["N", 0.3333, 0.5, 0.227], ["N", 0.5, 0.8333, 0.227], ["N", 0.5, 0.3333, 0.227], ["N", 0.6667, 0.6667, 0.227], ["N", 0.8333, 1.0, 0.227], ["N", 0.6667, 0.1667, 0.227], ["N", 0.8333, 0.5, 0.227], ["N", 0.0, 0.8333, 0.227], ["N", 1.0, 0.3333, 0.227], ["H", 0.3333, 1.0, 0.248], ["H", 0.1667, 0.1667, 0.248], ["H", 0.3333, 0.5, 0.248], ["H", 0.5, 0.8333, 0.248], ["H", 0.6667, 0.6667, 0.248], ["H", 0.6667, 0.1667, 0.248], ["H", 0.8333, 0.5, 0.248], ["H", 0.0, 0.8333, 0.248], ["H", 1.0, 0.3333, 0.248], ["Ca", 0.6404, 0.1445, 0.8083], ["O", 0.9508, 0.0882, 0.7178], ["O", 0.1429, 0.4896, 0.7863], ["O", 0.3522, 0.2089, 0.6127], ["O", 0.1348, 0.9461, 0.9144], ["Ca", 0.4068, 0.1694, 0.7015], ["Ca", 0.2591, 0.4841, 0.8215], ["O", 0.6644, 0.3409, 0.963], ["O", 0.0061, 0.177, 0.6586], ["O", 0.3464, 0.7163, 0.8389], ["O", 0.3563, 0.1843, 0.9626], ["O", 0.983, 0.817, 0.7482], ["Ta", 0.0349, 0.8114, 0.8851], ["O", 0.6362, 0.9187, 0.9134], ["O", 0.1205, 0.6052, 0.6499], ["Ta", 0.6465, 0.0315, 0.9428], ["Ta", 0.4829, 0.0179, 0.7503], ["O", 0.5445, 0.4038, 0.7185], ["O", 0.6355, 0.7891, 0.8606], ["O", 0.8523, 0.3404, 0.8087], ["O", 0.6138, 0.9064, 0.8076], ["O", 0.0051, 0.0258, 0.615], ["Ta", 0.1769, 0.5028, 0.9419], ["Ta", 0.5195, 0.5586, 0.7169], ["O", 0.8069, 0.7905, 0.7998], ["Ca", 0.8656, 0.4976, 0.6422], ["O", 0.4822, 0.632, 0.6843], ["O", 0.5096, 0.5676, 0.8098], ["O", 0.8498, 0.678, 0.964], ["O", 0.4057, 0.5468, 0.7457], ["O", 0.5428, 0.0746, 0.713], ["Ca", 0.3462, 0.0123, 0.9349], ["Ta", 0.9667, 0.4851, 0.7866], ["Ca", 0.5406, 0.8838, 0.697], ["O", 0.583, 0.3882, 0.8423], ["Ca", 0.2484, 0.8569, 0.8203], ["O", 0.1502, 0.8437, 0.9617], ["Ta", 0.479, 0.3844, 0.8118], ["O", 0.9993, 0.1566, 0.9017], ["O", 0.6815, 0.7147, 0.7288], ["Ca", 0.5862, 0.2429, 0.8802], ["O", 0.3689, 0.8461, 0.667], ["Ca", 0.6962, 0.3749, 0.7486], ["O", 0.189, 0.8355, 0.8657], ["O", 0.4079, 0.0049, 0.7906], ["Ca", 0.9481, 0.9939, 0.8236], ["O", 0.4809, 0.9714, 0.9646], ["O", 0.0633, 0.6825, 0.7999], ["Ca", 0.9052, 0.8685, 0.7101], ["Ca", 0.2781, 0.106, 0.7792], ["Ca", 0.7101, 0.6567, 0.8403], ["O", 0.8124, 0.1392, 0.6165], ["Ca", 0.1818, 0.6175, 0.8791], ["O", 0.0925, 0.934, 0.8021], ["Ca", 0.1705, 0.1777, 0.9295], ["O", 0.5052, 0.4919, 0.9585], ["O", 0.6535, 0.1632, 0.7633], ["O", 0.8123, 0.1687, 0.9605], ["O", 0.8232, 0.5568, 0.7804], ["O", 0.3298, 0.6468, 0.9644], ["Ca", 0.1754, 0.4934, 0.7406], ["O", 0.8766, 0.805, 0.9135], ["Ca", 0.5845, 0.7474, 0.7725], ["Ta", 0.9834, 0.8373, 0.946], ["Ca", 0.2743, 0.4963, 0.659], ["O", 0.661, 0.324, 0.6161], ["Ta", 0.8425, 0.002, 0.6401], ["O", 0.0008, 0.9971, 0.9626], ["Ta", 0.5006, 0.344, 0.6401], ["O", 0.0313, 0.5178, 0.9611], ["O", 0.9384, 0.6108, 0.6043], ["O", 0.7005, 0.9927, 0.6633], ["Ta", 0.5273, 0.3491, 0.9397], ["O", 0.1792, 0.8609, 0.6186], ["O", 0.7122, 0.8479, 0.6154], ["O", 0.17, 0.081, 0.6894], ["O", 0.4732, 0.1797, 0.6583], ["O", 0.6572, 0.4352, 0.912], ["O", 0.2868, 0.2777, 0.8152], ["O", 0.1105, 0.4131, 0.8567], ["O", 0.9897, 0.6384, 0.8986], ["Ta", 0.0861, 0.1907, 0.693], ["O", 0.3285, 0.646, 0.6169], ["Ta", 0.2747, 0.7713, 0.6352], ["O", 0.4783, 0.8448, 0.7458], ["Ca", 0.6027, 0.0988, 0.6394], ["O", 0.4461, 0.9301, 0.613], ["O", 0.5815, 0.1359, 0.9223], ["Ca", 0.5221, 0.6956, 0.9349], ["O", 0.1765, 0.3479, 0.9595], ["O", 0.0508, 0.4182, 0.9117], ["O", 0.5201, 0.5042, 0.6153], ["O", 0.3548, 0.3446, 0.6605], ["O", 0.8846, 0.1128, 0.8522], ["Ca", 0.8163, 0.9414, 0.8884], ["Ca", 0.8517, 0.4258, 0.9258], ["O", 0.6679, 0.4905, 0.6582], ["Ta", 0.9628, 0.2675, 0.8768], ["O", 0.1853, 0.3825, 0.7025], ["Ca", 0.6444, 0.677, 0.6475], ["O", 0.6573, 0.8699, 0.9639], ["O", 0.9221, 0.834, 0.8581], ["O", 0.5153, 0.312, 0.7812], ["O", 0.3116, 0.605, 0.9135], ["O", 0.3339, 0.0534, 0.7412], ["O", 0.8588, 0.8679, 0.6633], ["Ca", 0.189, 0.056, 0.6412], ["O", 0.54, 0.0239, 0.8518], ["Ta", 0.9481, 0.7609, 0.7835], ["Ta", 0.5351, 0.8592, 0.8419], ["O", 0.8118, 0.2928, 0.884], ["O", 0.391, 0.2358, 0.9124], ["O", 0.9446, 0.4453, 0.749]]}, "definitions": "The barrier for holes is the channel's valence edge less the insulator's, and that for electrons is the insulator's conduction edge less the channel's. By our own rule, the glass's valence edge passes over one filled level for every 20 anions, which in oxides usually puts it 0.2 to 0.7 eV under the highest, and with nitrogen can put it further. Its conduction edge passes over up to as many empty levels that are spread over fewer than ten atoms.", "run_times": ["r²SCAN and HSE06 on the channel's crystal (4 atoms): 11 s on 16 vCPUs (Intel Xeon).", "melt, quench and vibrations of the glass with PET-MAD, 6 runs (104 atoms): 1,670 to 2,508 s each on 4 vCPUs (AMD EPYC).", "r²SCAN relaxation of the glass in the DFT code, 6 runs (104 atoms): 257 to 1,081 s each on 16 vCPUs (AMD EPYC, Intel Xeon).", "levels of the glass in the DFT code, once with HSE06 and twice with dielectric-dependent PBE0, 6 runs (104 atoms): 251 to 654 s each on 16 vCPUs (AMD EPYC, Intel Xeon).", "melt and quench of the insulator on the channel with PET-MAD, 10 runs (281 atoms): 1,226 to 1,910 s each on 16 vCPUs (AMD EPYC, Intel Xeon).", "r²SCAN relaxation of the stack in the DFT code, 10 runs (371 atoms): 450 to 1,004 s each on 16 vCPUs (AMD EPYC, Intel Xeon)."]}